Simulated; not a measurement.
{"formula": "SrCu(TeO3)2", "space_group": "C2/c", "property": "lattice thermal conductivity", "of": {"temperature_K": 600}, "method": {"name": "the phonons' Boltzmann equation with three-phonon, four-phonon and isotope scattering but none by spins, and wave-like tunnelling between branches, on forces from r²SCAN", "program": "The DFT code, phono3py 4.13 and FourPhonon 1.3, with our own scripts for the force constants", "known_error": "In our test of r²SCAN near 300 K on 7 crystals with such strongly damped phonons, it was typically a factor of 1.4 from the measured value, and mostly too low. None of those was a metal or a magnet, or held hydrogen."}, "notes": ["The crystal is taken as perfectly ordered, and any mixing of its elements on one kind of site, as in a solid solution, would usually lower the conductivity, and greatly if their masses differ widely.", "The conductivity is a mean over directions, for the perfect lattice as it is at 0 K, whether or not that survives to this temperature.", "The force constants were fitted to the forces in 36 randomly displaced supercells, with Born charges found by perturbation theory with PBEsol+U, on the crystal as relaxed in that, with a U of 7 eV on Cu.", "The strongest bonds set the cubic forces' share, which says little of a loosely held atom.", "The carriers' medians are weighted by the heat that each mode carries, and that of the free path needn't be the product of the other two. These medians follow whichever modes still carry the heat, so more scattering can raise them.", "Branches are counted from the lowest at each wavevector.", "The phonons' mesh has 378 wavevectors, and a listed mode's share of the heat is that of all its equivalent wavevectors together. The modes nearest Γ also stand for the longer waves that the mesh misses, so their shares, and those of the lowest frequencies, depend on the mesh. The four-phonon rates are sampled at random, so the lifetime and share of a mode that is scattered mostly that way can be far off.", "Tunnelling between branches is in the conductivity, and is left out of the shares of the heat and of the medians.", "An element's sites are numbered in the order in which the structure lists them.", "The heat capacity and the diffusivity too are the vibrations' alone.", "Wavevectors q are in the reciprocal axes of the conventional cell.", "The values leave out spin–orbit coupling.", "The remaining notes are on the crystal's structure and ground state.", "r²SCAN binds monovalent Cu in oxides too weakly against divalent Cu and the metal, by about 0.1 eV for each Cu atom in our test against measurement. So it makes Cu₂O unstable against CuO and Cu, though the real one is stable.", "r²SCAN can choose the wrong magnetic order, or give one to a crystal that really has none."], "caution": "Some of these results are doubtful; see the notes after them.", "values": {"conductivity_W_per_m_K": 1.4, "conductivity_by_axis_W_per_m_K": {"a": 1.0, "b": 1.8, "c": 1.3}, "principal_conductivities_W_per_m_K": [0.88, 1.4, 1.8], "isotopically_pure_conductivity_W_per_m_K": 1.4, "conductivity_in_100_nm_grains_W_per_m_K": 1.2, "conductivity_by_axis_within_one_100_nm_grain_W_per_m_K": {"a": 0.88, "b": 1.6, "c": 1.2}, "frequency_below_which_heat_is_carried_in_100_nm_grains_cm-1": {"50%": 51, "90%": 225}, "percent_of_heat_by_the_lowest_three_branches_in_100_nm_grains": 46, "lattice_thermal_diffusivity_mm2_per_s": 0.58, "isochoric_heat_capacity_MJ_per_m3_K": 2.34, "heat_carriers": {"median_free_path_nm": 6.1, "median_speed_km_per_s": 2.0, "median_lifetime_ps": 3.1, "percent_of_heat_capacity_that_carries_half_the_heat": 1.3}, "frequency_below_which_heat_is_carried_cm-1": {"50%": 46, "90%": 211}, "percent_of_heat_by_frequency_cm-1": {"0 to 50": 55, "50 to 100": 25, "100 to 150": 4, "150 to 200": 5, "200 to 250": 4, "250 to 300": 2, "300 to 350": 1, "over 350": 5}, "percent_of_heat_by_branch": {"1": 16, "2": 19, "3": 16, "4": 8, "5": 8, "6": 4, "7 to 60": 27}, "modes_that_carry_the_most_heat": [{"branch": 3, "at": "q = (1/7, 1/9, 0)", "equivalent_wavevectors": 4, "frequency_cm-1": 34, "speed_km_per_s": 4.1, "lifetime_ps": 7.0, "percent_of_heat": 2.5}, {"branch": 3, "at": "q = (0, 1/9, 0)", "equivalent_wavevectors": 2, "frequency_cm-1": 30, "speed_km_per_s": 4.1, "lifetime_ps": 10, "percent_of_heat": 2.3}, {"branch": 2, "at": "q = (0, 1/9, 0)", "equivalent_wavevectors": 2, "frequency_cm-1": 21, "speed_km_per_s": 2.9, "lifetime_ps": 20, "percent_of_heat": 2.2}, {"branch": 2, "at": "q = (1/7, 0, 0)", "equivalent_wavevectors": 2, "frequency_cm-1": 13, "speed_km_per_s": 2.2, "lifetime_ps": 44, "percent_of_heat": 2.2}, {"branch": 3, "at": "q = (1/7, 0, 0)", "equivalent_wavevectors": 2, "frequency_cm-1": 20, "speed_km_per_s": 3.7, "lifetime_ps": 14, "percent_of_heat": 1.9}, {"branch": 2, "at": "q = (0, 0, 1/3)", "equivalent_wavevectors": 2, "frequency_cm-1": 20, "speed_km_per_s": 2.8, "lifetime_ps": 15, "percent_of_heat": 1.8}, {"branch": 2, "at": "q = (1/7, 1/9, 0)", "equivalent_wavevectors": 4, "frequency_cm-1": 24, "speed_km_per_s": 2.8, "lifetime_ps": 10, "percent_of_heat": 1.7}, {"branch": 3, "at": "q = (0, 0, 1/3)", "equivalent_wavevectors": 2, "frequency_cm-1": 30, "speed_km_per_s": 4.0, "lifetime_ps": 6.8, "percent_of_heat": 1.7}], "heat_capacity_weighted_anharmonic_linewidth_percent_of_frequency": 6.0, "cubic_forces_at_classical_thermal_displacements_percent_of_harmonic": 25, "four_phonon_percent_of_heat_carrying_phonons_scattering": 18, "tunnelling_percent_of_conductivity": 29}, "structure": {"cell": {"a": 8.232, "b": 5.334, "c": 15.075, "beta": 89.92}, "sites": [["Sr", "4e", 0, 0.0612, 0.25], ["Cu", "4a", 0, 0, 0], ["Te", "8f", 0.1548, 0.5017, 0.089], ["O", "8f", 0.0473, 0.1896, 0.6057], ["O", "8f", 0.0317, 0.2918, 0.4229], ["O", "8f", 0.1995, 0.4281, 0.2054]], "relaxed_in": "r²SCAN", "starting_structure": "a calculated one from the Open Quantum Materials Database"}, "ground_state": {"method": "r²SCAN", "program": "dft", "energy_above_hull_meV_per_atom": 51, "magnetic_order": "antiferromagnetic"}, "notes_on_the_results": {"notes": ["The direction of the lowest principal value lies 28° from a.", "The forces are those of the antiferromagnetic state that was calculated, at 0 K. Its spins then have less symmetry than the crystal, so the fit averages the force constants over their domains, and misses the harmonic forces by 0.4%. Heat that the spins carry is left out, and so is their scattering of phonons. That scattering would lower the lattice's part, above all where the spins are disordered. In our test at 300 K, MnF₂, MnO and MnTe, and NiO and Fe₂O₃ with a U, came out at 0.7 to 1.4 times their measured conductivities, but Cr₂O₃ at 3.4 times.", "The conductivity would be 19% higher without four-phonon scattering, and unchanged in the relaxation-time approximation.", "Our own correction for the longest sound waves, which phono3py's mesh samples poorly, gives 9% of the conductivity.", "The grains' walls are taken to scatter every phonon. The conductivity in grains includes 0.39 W/(m K) of tunnelling, which was calculated again with the walls' scattering added to the modes' widths. The values by axis within one grain include tunnelling.", "Tunnelling isn't calculated again for the mean values without four-phonon scattering and with one isotope of each element, but is held at 0.39 W/(m K).", "By the fitted force constants, the lowest optical mode at Γ is 48 cm⁻¹, moving the atoms mostly along a, with 42% of its kinetic energy on Te, 34% on Sr and 23% on O (13% on O3); and the lowest mode of the waves that double the cell, at q = (0, 0, 1/2), is 25 cm⁻¹, moving the atoms mostly along a, with 50% of its kinetic energy on Te, 20% on O, 18% on Sr and 12% on Cu. Under 40 cm⁻¹ the fit can be off by tens of cm⁻¹, and can hide a weak instability. A mode can be low because its atoms are heavy, so these shares needn't show which atom is held most loosely.", "At 600 K its phonons are strongly damped. Heat then also shifts their frequencies, which is left out, and can change the value by a third or more.", "A separate calculation of its harmonic spectrum, by frozen waves, found no imaginary mode at its own wavevectors.", "The remaining notes are on the crystal's structure and ground state.", "The crystal lies 51 meV per atom above another structure of this formula, in space group P4_132.", "Without a U, the gap in r²SCAN of a compound with moments on an open d shell can be several times too narrow."]}, "run_times": {"this_property": ["Drawing of randomly displaced supercells: 2 s on 4 vCPUs (AMD EPYC).", "r²SCAN single point, 40 runs (spin-polarised): from 36 s (120 atoms, 4 k-points) to 6.0 min (200 atoms, 2×2×2 k-mesh) on 16 vCPUs (AMD EPYC), summing to 59 min.", "PBEsol+U single point, 3 runs (40 atoms, spin-polarised): from 14 s (16 k-points) to 58 s (64 k-points) on 16 vCPUs (AMD EPYC), summing to 87 s.", "PBEsol+U search for the lowest filling of the orbitals (40 atoms, 6 k-points, spin-polarised, light settings): 40 s on 4 vCPUs (AMD EPYC).", "PBEsol+U relaxation (40 atoms, 16 k-points, spin-polarised, 7 steps): 35 s on 16 vCPUs (AMD EPYC).", "PBEsol+U single point with band energies, 2 runs (40 atoms, 64 k-points, spin-polarised): 85 s (bands at 55 k-points) and 97 s (bands at 73 k-points) on 16 vCPUs (AMD EPYC).", "PBEsol+U DFPT permittivity and Born charges with their ground state (40 atoms, 24 k-points, further k-points of its own for the field's response, spin-polarised): 7.8 min on 16 vCPUs (AMD EPYC).", "phono3py and FourPhonon, phonon Boltzmann transport with three-phonon scattering and randomly sampled four-phonon processes, after a fit of force constants to given forces (20 atoms, 378 three-phonon q-points): 10 min on 16 vCPUs (AMD EPYC).", "Together these used 22 vCPU-hours."]}}